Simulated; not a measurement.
{"series": "Responses to fields and strains: ZrO2 with n uncompensated anion vacancies, in a cell of 32 formula units, stress-free", "what_changes": "the number n", "about": "These values are gathered from the members' own records, and the series may have further members that aren't given here. A pair of members is compared in the methods that have both. The methods disagree on it if two put it in opposite orders, each by more than any stated margin, and it's otherwise too close to tell if one is within that margin. Signs are counted likewise. A percentage is null where the mean size is within the margin. Agreement between methods doesn't show that they're right.", "quantities": [{"quantity": "the polar phase's mean static permittivity", "methods_and_checks": ["DFT, for one domain at 0 K, from structures that the learned potential PET-MAD proposed. Each functional has its own relaxations. Against measurements, the static permittivity of stress-free cells in r²SCAN+rVV10 had errors of −31 to +145% (8 values) in HfO2 and its alloys and −11 to +27% (6 values) in ZrO2 and its alloys."], "members": [{"member": "n = 0 (Zr32O64)", "r²SCAN+rVV10": 25.0, "r²SCAN": 25.8, "PBEsol": 26.4, "LDA": 24.5, "HSE06": 24.8}, {"member": "n = 1 (Zr32O63)", "r²SCAN+rVV10": 25.0, "r²SCAN": 25.8, "PBEsol": 26.3, "LDA": 24.5, "HSE06": 24.7}, {"member": "n = 2 (Zr32O62)", "r²SCAN+rVV10": 25.0, "r²SCAN": 25.8, "PBEsol": 26.2, "LDA": 24.5, "HSE06": 24.7}, {"member": "n = 3 (Zr32O61)", "r²SCAN+rVV10": 25.0, "r²SCAN": 25.7, "PBEsol": 26.2, "LDA": 24.5, "HSE06": 24.6}, {"member": "n = 4 (Zr32O60)", "r²SCAN+rVV10": 25.0, "r²SCAN": 25.8, "PBEsol": 26.2, "LDA": 24.7, "HSE06": 24.6}], "agreement": {"margin": 0.2, "all methods": {"on_each_member's_sign": {"agree": 5, "disagree": 0}, "on_each_pair's_order": {"agree": 0, "disagree": 0, "too_close_to_tell": 10}}, "r²SCAN against r²SCAN+rVV10": {"on_each_member's_sign": {"agree": 5, "disagree": 0}, "on_each_pair's_order": {"agree": 0, "disagree": 0, "too_close_to_tell": 10}, "mean_difference": 0.78, "mean_absolute_difference_as_percent_of_the_mean_size": 3.1, "mean_absolute_difference_in_changes_between_members_as_percent_of_their_mean_size": null}, "PBEsol against r²SCAN+rVV10": {"on_each_member's_sign": {"agree": 5, "disagree": 0}, "on_each_pair's_order": {"agree": 0, "disagree": 0, "too_close_to_tell": 10}, "mean_difference": 1.26, "mean_absolute_difference_as_percent_of_the_mean_size": 5.0, "mean_absolute_difference_in_changes_between_members_as_percent_of_their_mean_size": null}, "LDA against r²SCAN+rVV10": {"on_each_member's_sign": {"agree": 5, "disagree": 0}, "on_each_pair's_order": {"agree": 0, "disagree": 0, "too_close_to_tell": 10}, "mean_difference": -0.46, "mean_absolute_difference_as_percent_of_the_mean_size": 1.8, "mean_absolute_difference_in_changes_between_members_as_percent_of_their_mean_size": null}, "HSE06 against r²SCAN+rVV10": {"on_each_member's_sign": {"agree": 5, "disagree": 0}, "on_each_pair's_order": {"agree": 0, "disagree": 0, "too_close_to_tell": 10}, "mean_difference": -0.32, "mean_absolute_difference_as_percent_of_the_mean_size": 1.3, "mean_absolute_difference_in_changes_between_members_as_percent_of_their_mean_size": null}}}, {"quantity": "the polar phase's e33, in C/m²", "methods_and_checks": ["DFT, for one domain at 0 K, from structures that the learned potential PET-MAD proposed. Each functional has its own relaxations. Signs are for an axis along the polarisation, as counted from the fluorite structure. This quantity wasn't checked against measurements in HfO2 or ZrO2."], "members": [{"member": "n = 0 (Zr32O64)", "r²SCAN+rVV10": -1.66, "r²SCAN": -1.48, "PBEsol": -1.56, "LDA": -1.78, "HSE06": -1.41}, {"member": "n = 1 (Zr32O63)", "r²SCAN+rVV10": -1.85, "r²SCAN": -1.65, "PBEsol": -1.74, "LDA": -1.99, "HSE06": -1.56}, {"member": "n = 2 (Zr32O62)", "r²SCAN+rVV10": -2.02, "r²SCAN": -1.82, "PBEsol": -1.91, "LDA": -2.17, "HSE06": -1.71}, {"member": "n = 3 (Zr32O61)", "r²SCAN+rVV10": -2.24, "r²SCAN": -2.0, "PBEsol": -2.12, "LDA": -2.39, "HSE06": -1.87}, {"member": "n = 4 (Zr32O60)", "r²SCAN+rVV10": -2.48, "r²SCAN": -2.2, "PBEsol": -2.34, "LDA": -2.65, "HSE06": -2.04}], "agreement": {"margin": 0.015, "all methods": {"on_each_member's_sign": {"agree": 5, "disagree": 0}, "on_each_pair's_order": {"agree": 10, "disagree": 0}}, "r²SCAN against r²SCAN+rVV10": {"on_each_member's_sign": {"agree": 5, "disagree": 0}, "on_each_pair's_order": {"agree": 10, "disagree": 0}, "mean_difference": 0.22, "mean_absolute_difference_as_percent_of_the_mean_size": 10.7, "mean_absolute_difference_in_changes_between_members_as_percent_of_their_mean_size": 11.8}, "PBEsol against r²SCAN+rVV10": {"on_each_member's_sign": {"agree": 5, "disagree": 0}, "on_each_pair's_order": {"agree": 10, "disagree": 0}, "mean_difference": 0.116, "mean_absolute_difference_as_percent_of_the_mean_size": 5.7, "mean_absolute_difference_in_changes_between_members_as_percent_of_their_mean_size": 4.4}, "LDA against r²SCAN+rVV10": {"on_each_member's_sign": {"agree": 5, "disagree": 0}, "on_each_pair's_order": {"agree": 10, "disagree": 0}, "mean_difference": -0.146, "mean_absolute_difference_as_percent_of_the_mean_size": 7.1, "mean_absolute_difference_in_changes_between_members_as_percent_of_their_mean_size": 5.4}, "HSE06 against r²SCAN+rVV10": {"on_each_member's_sign": {"agree": 5, "disagree": 0}, "on_each_pair's_order": {"agree": 10, "disagree": 0}, "mean_difference": 0.332, "mean_absolute_difference_as_percent_of_the_mean_size": 16.2, "mean_absolute_difference_in_changes_between_members_as_percent_of_their_mean_size": 22.7}}}, {"quantity": "the polar phase's d33 with its plane clamped, in pm/V", "methods_and_checks": ["DFT, for one domain at 0 K, from structures that the learned potential PET-MAD proposed. Each functional has its own relaxations. Signs are for an axis along the polarisation, as counted from the fluorite structure. This quantity wasn't checked against measurements in HfO2 or ZrO2."], "members": [{"member": "n = 0 (Zr32O64)", "r²SCAN+rVV10": -4.43, "r²SCAN": -3.9, "PBEsol": -4.29, "LDA": -4.76, "HSE06": -3.56}, {"member": "n = 1 (Zr32O63)", "r²SCAN+rVV10": -5.21, "r²SCAN": -4.55, "PBEsol": -5.05, "LDA": -5.67, "HSE06": -4.09}, {"member": "n = 2 (Zr32O62)", "r²SCAN+rVV10": -6.04, "r²SCAN": -5.29, "PBEsol": -5.91, "LDA": -6.67, "HSE06": -4.7}, {"member": "n = 3 (Zr32O61)", "r²SCAN+rVV10": -7.17, "r²SCAN": -6.17, "PBEsol": -7.02, "LDA": -7.97, "HSE06": -5.42}, {"member": "n = 4 (Zr32O60)", "r²SCAN+rVV10": -8.55, "r²SCAN": -7.23, "PBEsol": -8.41, "LDA": -9.8, "HSE06": -6.25}], "agreement": {"margin": 0.05, "all methods": {"on_each_member's_sign": {"agree": 5, "disagree": 0}, "on_each_pair's_order": {"agree": 10, "disagree": 0}}, "r²SCAN against r²SCAN+rVV10": {"on_each_member's_sign": {"agree": 5, "disagree": 0}, "on_each_pair's_order": {"agree": 10, "disagree": 0}, "mean_difference": 0.852, "mean_absolute_difference_as_percent_of_the_mean_size": 13.6, "mean_absolute_difference_in_changes_between_members_as_percent_of_their_mean_size": 18.8}, "PBEsol against r²SCAN+rVV10": {"on_each_member's_sign": {"agree": 5, "disagree": 0}, "on_each_pair's_order": {"agree": 10, "disagree": 0}, "mean_difference": 0.144, "mean_absolute_difference_as_percent_of_the_mean_size": 2.3, "mean_absolute_difference_in_changes_between_members_as_percent_of_their_mean_size": 0.7}, "LDA against r²SCAN+rVV10": {"on_each_member's_sign": {"agree": 5, "disagree": 0}, "on_each_pair's_order": {"agree": 10, "disagree": 0}, "mean_difference": -0.694, "mean_absolute_difference_as_percent_of_the_mean_size": 11.1, "mean_absolute_difference_in_changes_between_members_as_percent_of_their_mean_size": 21.4}, "HSE06 against r²SCAN+rVV10": {"on_each_member's_sign": {"agree": 5, "disagree": 0}, "on_each_pair's_order": {"agree": 10, "disagree": 0}, "mean_difference": 1.48, "mean_absolute_difference_as_percent_of_the_mean_size": 23.5, "mean_absolute_difference_in_changes_between_members_as_percent_of_their_mean_size": 34.2}}}, {"quantity": "the tetragonal phase's mean static permittivity", "methods_and_checks": ["DFT, for one domain at 0 K, from structures that the learned potential PET-MAD proposed. Each functional has its own relaxations. Against measurements, the static permittivity of stress-free cells in r²SCAN+rVV10 had errors of −31 to +145% (8 values) in HfO2 and its alloys and −11 to +27% (6 values) in ZrO2 and its alloys."], "members": [{"member": "n = 0 (Zr32O64)", "r²SCAN+rVV10": 48.7, "r²SCAN": 56.8, "PBEsol": 51.5, "LDA": 40.2, "HSE06": 52.3}, {"member": "n = 1 (Zr32O63)", "r²SCAN+rVV10": 48.5, "r²SCAN": 55.8, "PBEsol": 52.2, "LDA": 41.1, "HSE06": 51.6}, {"member": "n = 2 (Zr32O62)", "r²SCAN+rVV10": 47.7, "r²SCAN": 54.3, "PBEsol": 51.6, "LDA": 41.1, "HSE06": 50.4}, {"member": "n = 3 (Zr32O61)", "r²SCAN+rVV10": 46.3, "r²SCAN": 52.3, "PBEsol": 50.3, "LDA": 40.7, "HSE06": 48.4}, {"member": "n = 4 (Zr32O60)", "note": "Its own record lists a doubt. In LDA the tetragonal phase's gap is under 0.6 eV, where a functional's error in the gap can weigh heavily on the responses.", "r²SCAN+rVV10": 43.8, "r²SCAN": 48.5, "PBEsol": 48.0, "LDA": 39.9, "HSE06": 45.0}], "agreement": {"margin": 0.4, "all methods": {"on_each_member's_sign": {"agree": 5, "disagree": 0}, "on_each_pair's_order": {"agree": 3, "disagree": 3, "too_close_to_tell": 4}}, "r²SCAN against r²SCAN+rVV10": {"on_each_member's_sign": {"agree": 5, "disagree": 0}, "on_each_pair's_order": {"agree": 9, "disagree": 0, "too_close_to_tell": 1}, "mean_difference": 6.54, "mean_absolute_difference_as_percent_of_the_mean_size": 13.9, "mean_absolute_difference_in_changes_between_members_as_percent_of_their_mean_size": 67.5}, "PBEsol against r²SCAN+rVV10": {"on_each_member's_sign": {"agree": 5, "disagree": 0}, "on_each_pair's_order": {"agree": 8, "disagree": 0, "too_close_to_tell": 2}, "mean_difference": 3.72, "mean_absolute_difference_as_percent_of_the_mean_size": 7.9, "mean_absolute_difference_in_changes_between_members_as_percent_of_their_mean_size": 25.8}, "LDA against r²SCAN+rVV10": {"on_each_member's_sign": {"agree": 5, "disagree": 0}, "on_each_pair's_order": {"agree": 3, "disagree": 2, "too_close_to_tell": 5}, "mean_difference": -6.4, "mean_absolute_difference_as_percent_of_the_mean_size": 13.6, "mean_absolute_difference_in_changes_between_members_as_percent_of_their_mean_size": 91.7}, "HSE06 against r²SCAN+rVV10": {"on_each_member's_sign": {"agree": 5, "disagree": 0}, "on_each_pair's_order": {"agree": 9, "disagree": 0, "too_close_to_tell": 1}, "mean_difference": 2.54, "mean_absolute_difference_as_percent_of_the_mean_size": 5.4, "mean_absolute_difference_in_changes_between_members_as_percent_of_their_mean_size": 48.3}}}, {"quantity": "the monoclinic phase's mean static permittivity", "methods_and_checks": ["DFT, for one domain at 0 K, from structures that the learned potential PET-MAD proposed. Each functional has its own relaxations. Against measurements, the static permittivity of stress-free cells in r²SCAN+rVV10 had errors of −31 to +145% (8 values) in HfO2 and its alloys and −11 to +27% (6 values) in ZrO2 and its alloys."], "members": [{"member": "n = 0 (Zr32O64)", "r²SCAN+rVV10": 19.8, "r²SCAN": 20.1, "PBEsol": 20.6, "LDA": 19.5, "HSE06": 19.2}, {"member": "n = 1 (Zr32O63)", "r²SCAN+rVV10": 19.9, "r²SCAN": 20.1, "PBEsol": 20.7, "LDA": 19.6, "HSE06": 19.2}, {"member": "n = 2 (Zr32O62)", "note": "Its own record lists a doubt. In LDA the monoclinic phase's gap is under 0.6 eV, where a functional's error in the gap can weigh heavily on the responses.", "r²SCAN+rVV10": 20.1, "r²SCAN": 20.4, "PBEsol": 21.2, "LDA": 20.2, "HSE06": 19.4}, {"member": "n = 3 (Zr32O61)", "note": "Its own record lists a doubt. In PBEsol and LDA the monoclinic phase's gap is under 0.6 eV, where a functional's error in the gap can weigh heavily on the responses.", "r²SCAN+rVV10": 20.2, "r²SCAN": 20.4, "PBEsol": 21.3, "LDA": 20.4, "HSE06": 19.3}, {"member": "n = 4 (Zr32O60)", "note": "Its own record lists a doubt. In PBEsol and LDA the monoclinic phase's gap is under 0.6 eV, where a functional's error in the gap can weigh heavily on the responses.", "r²SCAN+rVV10": 20.5, "r²SCAN": 20.7, "PBEsol": 21.9, "LDA": 21.1, "HSE06": 19.5}], "agreement": {"margin": 0.2, "all methods": {"on_each_member's_sign": {"agree": 5, "disagree": 0}, "on_each_pair's_order": {"agree": 2, "disagree": 0, "too_close_to_tell": 8}}, "r²SCAN against r²SCAN+rVV10": {"on_each_member's_sign": {"agree": 5, "disagree": 0}, "on_each_pair's_order": {"agree": 7, "disagree": 0, "too_close_to_tell": 3}, "mean_difference": 0.24, "mean_absolute_difference_as_percent_of_the_mean_size": 1.2, "mean_absolute_difference_in_changes_between_members_as_percent_of_their_mean_size": 17.6}, "PBEsol against r²SCAN+rVV10": {"on_each_member's_sign": {"agree": 5, "disagree": 0}, "on_each_pair's_order": {"agree": 7, "disagree": 0, "too_close_to_tell": 3}, "mean_difference": 1.04, "mean_absolute_difference_as_percent_of_the_mean_size": 5.2, "mean_absolute_difference_in_changes_between_members_as_percent_of_their_mean_size": 88.2}, "LDA against r²SCAN+rVV10": {"on_each_member's_sign": {"agree": 5, "disagree": 0}, "on_each_pair's_order": {"agree": 7, "disagree": 0, "too_close_to_tell": 3}, "mean_difference": 0.06, "mean_absolute_difference_as_percent_of_the_mean_size": 1.5, "mean_absolute_difference_in_changes_between_members_as_percent_of_their_mean_size": 135.3}, "HSE06 against r²SCAN+rVV10": {"on_each_member's_sign": {"agree": 5, "disagree": 0}, "on_each_pair's_order": {"agree": 2, "disagree": 0, "too_close_to_tell": 8}, "mean_difference": -0.78, "mean_absolute_difference_as_percent_of_the_mean_size": 3.9, "mean_absolute_difference_in_changes_between_members_as_percent_of_their_mean_size": 58.8}}}]}